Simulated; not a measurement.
{"formula": "WO3", "space_group": "P2_1/c", "property": "phonon-limited carrier mobility", "of": {"carriers": "electrons"}, "method": {"name": "An attempt at the Boltzmann equation with all phonons and electron–phonon matrix elements in PBEsol at the structure given", "program": "ABINIT 10.8.3, and our DFT code for HSE06's bands", "known_error": "In our tests it found imaginary phonons in several crystals that exist at 300 K, among them halides of silver and thallium, and cubic perovskites."}, "notes": ["The values leave out spin–orbit coupling.", "The remaining notes are on the crystal's structure and ground state.", "The gap in r²SCAN is typically 20 to 30% too narrow, by our tests."], "values": {"drift_mobility_300K_cm2_per_V_s": null}, "structure": {"cell": {"a": 5.285, "b": 5.193, "c": 7.741, "beta": 91.37}, "sites": [["W", "4e", 0.2458, 0.2351, 0.2139], ["O", "4e", 0.0394, 0.5371, 0.2827], ["O", "4e", 0.2482, 0.1848, 0.4941], ["O", "4e", 0.4688, 0.5314, 0.7173]], "relaxed_in": "r²SCAN", "starting_structure": "a calculated one from the Materials Project"}, "ground_state": {"method": "r²SCAN", "program": "our DFT code", "energy_above_hull_meV_per_atom": 0, "magnetic_order": "none"}, "notes_on_the_results": {"notes": ["No value is given, since the crystal's softest phonons come out imaginary or near zero between the wavevectors that were calculated, either because it is very soft or unstable, or because there are too few of those. PBEsol, which didn't relax this structure and has no long-range dispersion forces, may also be at fault for those phonons."]}, "run_times": {"this_property": ["ABINIT, PBEsol search for band valleys with its ground state (16 atoms, bands with spin–orbit coupling): 3.9 h on 32 vCPUs (AMD EPYC).", "ABINIT, PBEsol DFPT electron–phonon coupling with its ground state and iterative Boltzmann mobilities, stopped early after a soft phonon (16 atoms, 18-point q-mesh, bands with spin–orbit coupling): 6.5 h on 60 vCPUs (AMD EPYC)."]}}